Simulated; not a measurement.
{"material": "amorphous Ge₉Se₈₁S₁₀", "nominal_atomic_percent": {"Ge": 9.0, "S": 10.0, "Se": 81.0}, "how_its_cells_were_made": "A learned potential (a NEP) cooled 6 melts of about 100 atoms (starting temperature 1200 K) at 0.7 K/ps, under 0.3 GPa, and another, PET-MAD, annealed them. VASP, in r²SCAN+rVV10 without spin, then relaxed each glass's atoms and volume at 0 K. The melts were cooled under a load, which was chosen to bring six trial glasses near their measured densities. So fast a quench leaves more disorder than a real glass has, and the composition may really crystallise or unmix.", "cell": "Number 6 of 6. One cell's values scatter about the glass's.", "atoms_in_the_cell": {"Ge": 9, "S": 10, "Se": 81}, "structure": {"method": "A learned potential's quench, last relaxed in r²SCAN+rVV10 by our DFT code.", "cubic_cell_side_angstrom": 14.564, "positions_angstrom": {"Ge": [[14.33, 3.51, 5.22], [5.25, 13.49, 14.25], [1.79, 5.31, 6.64], [7.84, 0.36, 14.13], [11.55, 11.41, 0.73], [10.42, 2.02, 14.13], [4.49, 6.95, 8.06], [8.55, 8.88, 10.21], [0.76, 8.47, 10.9]], "S": [[11.26, 13.67, 4.03], [2.16, 12.26, 6.85], [9.24, 7.58, 2.07], [13.71, 4.61, 10.57], [13.39, 11.47, 2.08], [6.95, 4.67, 12.74], [7.37, 12.74, 14.14], [5.72, 1.11, 14.12], [10.61, 4.73, 1.3], [11.15, 13.15, 14.08]], "Se": [[2.1, 3.26, 5.46], [14.01, 1.76, 13.01], [6.78, 9.55, 11.67], [4.93, 4.66, 11.72], [7.7, 6.7, 13.05], [8.82, 11.61, 5.68], [2.01, 14.45, 13.23], [10.14, 11.76, 11.76], [5.51, 14.18, 3.11], [8.16, 2.36, 8.59], [3.91, 1.38, 3.24], [13.93, 8.73, 0.07], [9.34, 13.84, 5.32], [0.85, 5.11, 2.05], [13.78, 14.46, 9.01], [4.74, 6.81, 5.68], [0.84, 13.16, 0.31], [6.33, 3.61, 3.66], [12.54, 12.12, 11.97], [4.2, 12.72, 6.37], [13.11, 6.14, 12.06], [13.58, 9.27, 2.33], [3.89, 7.63, 12.42], [13.77, 11.14, 10.07], [12.37, 10.93, 6.54], [4.34, 12.72, 1.74], [9.04, 1.28, 1.38], [10.62, 6.14, 5.01], [2.44, 7.22, 5.4], [9.69, 11.03, 2.18], [6.64, 4.31, 1.44], [10.08, 10.61, 9.64], [12.2, 14.31, 10.66], [8.63, 9.35, 0.94], [1.03, 10.75, 11.55], [5.38, 3.0, 10.13], [1.65, 6.86, 12.42], [13.03, 1.61, 5.87], [6.89, 11.06, 4.36], [11.25, 6.78, 1.34], [11.76, 1.18, 3.83], [14.38, 9.97, 5.6], [7.24, 13.09, 10.79], [5.31, 10.59, 5.98], [1.93, 3.52, 0.71], [2.44, 9.54, 0.83], [1.33, 8.48, 8.6], [12.97, 8.1, 10.75], [9.51, 7.12, 11.5], [9.22, 1.05, 12.31], [3.63, 9.8, 13.38], [8.08, 13.28, 8.64], [2.84, 0.67, 9.07], [8.65, 5.3, 6.07], [3.91, 8.91, 2.54], [14.0, 5.28, 6.81], [0.98, 11.83, 4.92], [6.29, 6.61, 1.51], [3.01, 5.21, 8.67], [10.31, 8.41, 4.84], [8.38, 3.37, 4.77], [3.58, 9.11, 8.64], [13.56, 4.07, 3.04], [6.96, 0.58, 7.7], [5.74, 11.28, 10.49], [0.73, 1.69, 9.4], [4.0, 6.6, 2.23], [0.47, 0.16, 2.0], [11.3, 8.96, 7.01], [10.11, 4.3, 13.72], [12.03, 3.25, 10.34], [12.65, 1.6, 0.31], [6.58, 6.36, 9.02], [7.84, 8.12, 8.06], [10.27, 2.18, 7.44], [3.69, 12.92, 12.55], [10.86, 4.18, 8.44], [2.0, 0.15, 3.81], [4.24, 1.08, 10.9], [0.75, 3.73, 13.25], [11.88, 9.57, 13.77]]}}, "density": {"method": "The volume that VASP's r²SCAN+rVV10 gave after the learned potential's quench.", "known_error": "It was about 4% under the measured density in 32 chalcogenide glasses and films.", "g_per_cm3": 3.96}, "thermal_conductivity": {"method": "Calculated by the harmonic theory of Allen and Feldman, in r²SCAN+rVV10 without spin, by our plane-wave PAW DFT code. That relaxed the cell's atoms again at its volume, to 0.003 eV/Å, and found its force constants by perturbation theory, at 300 eV and Γ. They were interpolated to 4×4×4 wavevectors, with the long-ranged forces of the Born charges. A mode's diffusivity sums its couplings to the others by the heat flux, and we gave that sum's delta function a Gaussian's standard deviation of 0.37 meV, which is four spacings of the lower half of the modes. The modes have Bose–Einstein statistics, and the structure is frozen at every temperature. Anharmonicity, the long free paths of sound waves, any electrons' heat and a film's interfaces are left out.", "known_error": "It usually reads low, and it failed its check on changes. For about 35 chalcogenide glasses and films at room temperature, it gave a median of about 0.75 of the measured value, and 0.6 to 1.15 for eight in ten. Most bulk selenides read about 0.7, as did Ge₂Sb₂Te₅, the best-measured film, while one laboratory's films and two Te-rich glasses mostly read high. It followed the changes among bulk Ge–Ga–Se glasses, but among like tellurides it did worse than assuming none. Other temperatures are unchecked, and many such glasses soften or crystallise below 600 K.", "cautions": ["Some of these results are doubtful; see the notes after them."], "at_300_k_w_per_m_k": 0.142, "along_x_y_and_z_at_300_k_w_per_m_k": [0.164, 0.146, 0.115], "by_temperature_w_per_m_k": {"100 K": 0.132, "150 K": 0.138, "200 K": 0.14, "250 K": 0.141, "300 K": 0.142, "400 K": 0.142, "500 K": 0.143, "600 K": 0.143}, "notes_on_the_results": {"cautions": ["In this cell, some interpolated modes away from Γ are imaginary, and are left out."]}}, "dielectric_response": {"method": "Perturbation theory in r²SCAN+rVV10 by our DFT code, on one shifted k-point, with the ions' part from the harmonic modes at Γ. One soft mode can dominate that part in a cell.", "known_error": "These weren't checked against measurements, and defect levels in a quenched cell's gap can inflate them. In 99 chalcogenide cells the electronic constant was a median 6% above that of a method in VASP, and the static one 9%.", "electronic_dielectric_constant": 6.76, "static_dielectric_constant": 8.54, "mean_born_charges_e": {"Ge": 2.45, "S": -0.68, "Se": -0.19}}, "run_times": ["r²SCAN+rVV10 relaxation, perturbation theory with a field and Allen–Feldman sums in our DFT code (100 atoms): 1,001 s on 16 vCPUs (AMD EPYC)."]}